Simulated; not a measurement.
{"formula": "CsCrP2O7", "space_group": "P2_1/c", "property": "magnetic ground state among collinear orders", "method": {"name": "r²SCAN+U (U = 1 eV on Cr)", "program": "dft", "known_error": "On oxides and halides with a U in our tests, it told rightly whether a magnet has a net moment or is an antiferromagnet in 158 of 184, missed measured ordered moments by 0.3 μB on average, and gave an order to 10 of 11 that really have none. Its competing phases and elements may have used one too. Put on one zero, their energies agreed within 0.13 meV per atom in nine of ten, but about one magnetic run in fifty ended in another state."}, "notes": ["The moments are spins alone, and a site's is that within a sphere whose radius is about 0.4 of its atom's shortest bond.", "In our tests on oxides, the gap in r²SCAN with a U missed measured ones by 0.5 eV on average, and was about as often too wide as too narrow."], "caution": "Some of these results are doubtful; see the notes after them.", "values": {"magnetic_order": "antiferromagnetic", "kind_of_order_is_decided_in_this_method": true, "net_moment_μB_per_formula_unit": 0.0, "site_moments_μB": {"Cr": [2.42, -2.42]}, "list_of_orders": [{"order": "spins opposed in all of the Cr–Cr pairs at 5.10 Å, none at 5.27 Å and all at 5.31 Å", "energy_meV_per_magnetic_atom": -2.1}, {"order": "the ground state's order (spins opposed in all of the Cr–Cr pairs at 5.10 Å, all at 5.27 Å and all at 5.31 Å)", "energy_meV_per_magnetic_atom": -1.8}, {"order": "spins opposed in all of the Cr–Cr pairs at 5.10 Å, none at 5.27 Å and none at 5.31 Å", "energy_meV_per_magnetic_atom": -1.2}, {"order": "spins opposed in none of the Cr–Cr pairs at 5.10 Å, all at 5.27 Å and none at 5.31 Å", "energy_meV_per_magnetic_atom": -1.1}, {"order": "parallel spins", "energy_meV_per_magnetic_atom": 0}]}, "structure": {"cell": {"a": 7.689, "b": 9.898, "c": 8.348, "beta": 104.98}, "sites": [["Cs", "4e", 0.197, 0.2049, 0.04], ["Cr", "4e", 0.2407, 0.6016, 0.2592], ["P", "4e", 0.1292, 0.5947, 0.8335], ["P", "4e", 0.4232, 0.6264, 0.6827], ["O", "4e", 0.0173, 0.0031, 0.7673], ["O", "4e", 0.0935, 0.738, 0.7652], ["O", "4e", 0.1548, 0.5846, 0.0172], ["O", "4e", 0.3151, 0.5459, 0.7964], ["O", "4e", 0.318, 0.6022, 0.5059], ["O", "4e", 0.3889, 0.0668, 0.7698], ["O", "4e", 0.434, 0.7255, 0.2361]], "relaxed_in": "r²SCAN+U (U = 1 eV on Cr)", "starting_structure": "a calculated one from the Materials Project"}, "ground_state": {"method": "r²SCAN+U", "program": "dft", "energy_above_hull_meV_per_atom": 0}, "notes_on_the_results": {"notes": ["By their coarse meshes of k-points, the list's energies can be several meV off.", "Spins are opposed in all of the Cr–Cr pairs at 5.10 Å and in all at 5.27 Å. The spins form alternating (001) layers, 4.0 Å apart.", "No state is clearly lower than this one, of those found from 14 collinear starts. The list's distances and energies, per Cr, are from rougher runs with fewer k-points, on the structure relaxed from parallel spins. With the full k-points, and relaxed only where that promised a gain, this state lies 1.8 meV per Cr below parallel spins. Relaxing this order promised next to no gain, so its structure is the one to which the parallel start relaxed. The list leaves out further states, from −1.0 up."]}}